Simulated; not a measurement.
{"formula": "InAs", "space_group": "F-43m", "property": "point defect", "of": {"defect": "interstitial W"}, "method": {"name": "HSE06 supercell at one k-point, with the atoms relaxed from where r²SCAN+rVV10 left them after a search in PBEsol, and corrected for its size", "program": "VASP 6.6.1, with our DFT code for the band gap and the permittivities, and pydefect 0.10.1 for the correction", "known_error": "Twelve levels of V to Ni in five semiconductors, none an oxide or halide, lay 0.2 eV too near the valence band on average and up to 0.75; those tests had no relaxation in the hybrid and no 4d or 5d guest. This method failed a later check on impurities of many sorts, though it would have passed without the cases in Ge. It missed 11 of 52 measured levels, and we allowed at most a fifth. With each missed one put at a band edge, it was off by 17% of the gap on average, and a guess of mid-gap by 24%. That leaves out 54 more, which it hadn't settled or hadn't been run for. Of the 33 in hosts other than Ge it missed 2, and was off by 9%, against that guess's 24%."}, "notes": ["Charges from +6 to −4 were calculated, in a supercell of 54 atoms whose images lie 12.9 Å apart. There, at one mean-value k-point, away from Γ, VASP relaxed 41 defect structures with PBEsol, and then, with r²SCAN+rVV10, the best at each charge that the defect held. A relaxation stops, often at its first step in the second functional, once it is predicted to gain under 4 meV more in the first or 8 meV in the second, and that gain is counted. One that runs out of steps may have up to 50 meV left. The size correction (after Kumagai and Oba) uses a static permittivity of 14.9, from our DFT code's perturbation theory with r²SCAN. That functional gives this crystal a direct gap of only 0.15 eV, so the permittivity is a rough one, from a coarse k-mesh that avoids the points of high symmetry.", "Each charge's spin was chosen at a k-point that splits degenerate levels, and in PBEsol unless another came close there, so a higher one may be the true one. Only its likeliest places were calculated, so a lower one may have been missed. Only the nearest neighbours are listed, so longer bonds may be left out.", "Spin–orbit coupling is left out, though it is strong in the 5d shell of W, so any level or spin that involves that shell is less sure."], "caution": "The crystal's structure or ground state is in some doubt; see the notes after the results.", "structure": {"cell": {"a": 6.082}, "sites": [["In", "4a", 0, 0, 0], ["As", "4c", 0.25, 0.25, 0.25]], "relaxed_in": "r²SCAN+rVV10", "starting_structure": "a measured one from the Crystallography Open Database"}, "values": {"stable_charges": null, "transition_levels": null}, "ground_state": {"method": "r²SCAN+rVV10", "program": "our DFT code", "energy_above_hull_meV_per_atom": 0, "magnetic_order": "none"}, "notes_on_the_results": {"notes": ["The defect's levels aren't settled, since at a charge of −3 and −4 the whole cell rearranged. Started from the same rearrangement, the perfect supercell gains nothing that matters in PBEsol, so the rearrangement is the defect's own, and reaches too far for this cell. The study goes on without counting those runs of the defect, so none of the numbers below is settled. That leaves no calculated state at a charge of −3 and −4, though one there may be stable. It may lie far lower, so any formation energy below may be far too high, and any charge beyond those that were calculated is a guess.", "VASP then relaxed the perfect cell and 13 of the defect's structures in HSE06, on the same lattice but without dispersion forces. The perfect cell's atoms hardly moved. The valence-band top is the perfect cell's highest level, moved by r²SCAN's step from its k-point to the true top, and the gap of 0.4 eV is HSE06's by our DFT code.", "As the Fermi level rises through the gap, the defect's charge goes from +3 to +2, then +1, then 0. (+3/+2) isn't settled: at a charge of +2, a further electron may well be held like the one before it, but this method can't show by how much. (+2/+1) isn't settled: at a charge of +2, a further electron may well be held like the one before it, but this method can't show by how much. (+1/0) isn't settled: at a charge of +1, a further electron may well be held like the one before it, but this method can't show by how much. It isn't known whether the defect can turn negative.", "Counting from the valence-band top, the study from r²SCAN+rVV10's energies, in the same gap, has (+3/+2) at 0.38 eV; (+2/+1) not settled; (+1/0) not settled.", "At a charge of +3, with three unpaired electrons and 87% of the atoms' spin on one W, it has 4 As at 2.51 to 2.59 Å.", "The defect's own relaxation in HSE06 gained 0.01 eV at +6, 0.02 eV at +5, 0.02 eV at +4, 0.01 eV at +3, 0.01 eV at +2, 0.21 eV at +1, 0.02 eV at 0, 0.07 eV at −1 and 0.05 eV at −2.", "At a charge of 0, −1, −2, −3 and −4 at least one starting structure didn't settle, or rearranged the whole cell, and is left out. Where W has a partly filled d or f shell, its levels are less sure, since its starting structures and spins come from semilocal functionals, and a hybrid too can misplace such a shell.", "These further numbers aren't settled. States at a charge of −3 and −4 aren't counted, since the whole cell rearranged before the hybrid's own relaxation. If they are counted, then by HSE06's own states, at +6, +5, +4, +3, +2, +1, 0, −1, −2, −3 and −4, (+3/+2) lies 0.14 eV inside the conduction band, (+2/+1) lies 0.15 eV inside the conduction band, (+1/0) lies 1.12 eV inside the conduction band, the uncounted state at a charge of −3 misses being stable by 5.40 eV and the uncounted state at a charge of −4 misses being stable by 6.88 eV.", "No functional gave this defect settled charges or levels, so there are none to compare.", "Across a series of dopants between the atoms in this crystal, r²SCAN+rVV10 and HSE06 only partly agree on the trend of the levels that both give as values. Among 6 dopants, 15 pairs of those levels have the same charges and lie at least 5% of the gap apart in some functional, and both put 11 of these pairs in the same order. That leaves out any level that one of them doesn't settle, on which they may agree less. On whether a dopant can turn positive, negative, both or neither anywhere in the gap, they agree for 11 of the 11 whose stable charges both give. DD-RSH-CAM has too few of those levels to be compared.", "The remaining notes are on the crystal's structure and ground state.", "In r²SCAN+rVV10, a gap as narrow as this crystal's is often half the real one, or less."]}, "run_times": {"this_property": ["Our DFT code, r²SCAN single point, 2 runs (2 atoms): 2 s (6×6×6 k-mesh) and 6 s (9×9×9 k-mesh) on 4 vCPUs (AMD EPYC 9R45).", "Our DFT code, r²SCAN single point with band energies, 4 runs (2 atoms, 7×7×7 k-mesh): from 3 s (bands at 2 k-points) to 5 s (bands at 4 k-points) on 4 vCPUs, summing to 16 s.", "Our DFT code, HSE06 single point with band energies, 2 runs (2 atoms, 7×7×7 k-mesh): 5 s (bands at 1 k-point) and 17 s (bands at 2 k-points) on 16 vCPUs (AMD EPYC).", "Our DFT code, r²SCAN DFPT permittivity and Born charges with their ground state (2 atoms, 5×5×5 k-mesh): 16 s on 4 vCPUs (Intel Xeon Platinum 8488C).", "Our DFT code, r²SCAN DFPT Γ-point phonons with their ground state (2 atoms, 5×5×5 k-mesh): 31 s on 4 vCPUs (Intel Xeon Platinum 8259CL).", "pydefect, finite-size charge corrections, 70 runs: 2 to 5 s each on 4 vCPUs, summing to 2.9 min.", "Its runs, timed or not, include those on the perfect crystal, and the semilocal search for the defect's structures."]}}